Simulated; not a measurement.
{"formula": "Bi2MnSnO6", "space_group": "R3", "property": "altermagnetism and spin splitting", "method": {"name": "r²SCAN+U (U = 1.7 eV on Mn)", "program": "dft", "known_error": "Its classing of a given order agreed with a second analysis for all 137 antiferromagnets in our tests, so it is as sure as the calculated order and structure."}, "notes": ["These values belong to the calculated collinear order, which may well not be the real one, and another order would have others.", "The values leave out spin–orbit coupling.", "The remaining notes are on the crystal's structure and ground state.", "In our tests on oxides, the gap in r²SCAN with a U missed measured ones by 0.5 eV on average, and was about as often too wide as too narrow.", "With spin–orbit coupling a gap in r²SCAN+U is usually too narrow, so it needn't be nearer the real one than the gap without.", "r²SCAN+U can choose the wrong magnetic order, or give one to a crystal that really has none."], "structure": {"cell": {"a": 5.786, "c": 14.419}, "sites": [["Bi", "3a", 0, 0, 0], ["Bi", "3a", 0, 0, 0.4983], ["Mn", "3a", 0, 0, 0.2215], ["Sn", "3a", 0, 0, 0.7122], ["O", "9b", 0.095, 0.3506, 0.7767], ["O", "9b", 0.0969, 0.7238, 0.2787]], "relaxed_in": "r²SCAN+U (U = 1.7 eV on Mn)", "starting_structure": "a calculated one from the Alexandria database"}, "values": {"is_altermagnet": false, "largest_spin_moment_within_a_sphere_μB": 4.18}, "ground_state": {"method": "r²SCAN+U", "program": "dft", "energy_above_hull_meV_per_atom": 38, "magnetic_order": "antiferromagnetic"}, "notes_on_the_results": {"notes": ["In the calculated order, spins are opposed in 2/3 of the Mn–Mn pairs at 5.79 Å and in 2/3 at 5.85 Å. The real crystal's pattern can be another.", "It isn't an altermagnet, since a translation takes one spin's atoms to the other's, which makes the two spins' bands the same at every k-point. None of the orders that were searched is one."]}}